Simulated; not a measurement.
{"formula": "Rb3VO(CO3)(O2)2", "space_group": "Cm", "property": "surface energy and band edges", "of": {"face": "(1 1 -1)", "terminations": ["half a plane of Rb, with O at 0.80 Å beneath it as cut", "half a plane of Rb, with Rb at 1.16 Å and O at 1.41 Å beneath it as cut"]}, "method": {"name": "r²SCAN on a slab", "program": "dft"}, "notes": ["The cut leaves half of one plane on each side, and a face that ends in a whole plane can have very different values.", "The cut breaks 24.2 Rb–O (2.80 to 3.41 Å) bonds per nm², for the two new faces together.", "The slab's two sides differ, so its energy and stress are their means, and any pair of numbers is in the order of the terminations.", "The slab is bare and stoichiometric. A learned potential (PET-OMat) chose its cut.", "The remaining notes are on the crystal's structure and ground state.", "In a chromate or an alkali metal's vanadate, the gap in r²SCAN can be too wide, as four were by 15 to 23% in our tests."], "caution": "Some of these results are doubtful; see the notes after them.", "structure": {"cell": {"a": 9.122, "b": 9.632, "c": 5.845, "beta": 122.93}, "sites": [["Rb", "2a", 0, 0, 0], ["Rb", "4b", 0.0328, 0.282, 0.5473], ["V", "2a", 0.4025, 0, 0.9114], ["C", "2a", 0.7346, 0, 0.252], ["O", "2a", 0.2982, 0, 0.581], ["O", "2a", 0.6387, 0, 0.3513], ["O", "2a", 0.6465, 0, 0.9827], ["O", "2a", 0.8986, 0, 0.3937], ["O", "4b", 0.2925, 0.1334, -0.0013], ["O", "4b", 0.4251, 0.199, 0.9722]], "relaxed_in": "r²SCAN", "starting_structure": "a calculated one from the Open Quantum Materials Database", "slab": {"atoms": 130, "thickness_A": 24.9, "surface_cell": {"a": 7.01, "b": 12.56, "gamma": 100.1}}}, "values": {"mean_surface_energy_J_per_m2": null, "ionisation_energy_eV": null, "electron_affinity_eV": null}, "ground_state": {"method": "r²SCAN", "program": "dft", "energy_above_hull_meV_per_atom": 51, "magnetic_order": "none"}, "notes_on_the_results": {"notes": ["Those differ slightly, which adds to the error of any difference between the runs, and can by itself fail a check.", "As cut, the slab has an electric field inside, from a polar cut or from charge that passes between its sides, and it wasn't relaxed. Another termination of this face needn't have one. Such a field tilts a slab's levels, and makes its energy depend on its thickness. So its figures are unreliable, and none is given as a value."], "on_the_method": {"known_error": "None applies, since it gives no value."}}, "run_times": {"this_property": ["The learned potential PET-OMat, first guess at the structure, which DFT may not use (13 atoms): 8 s on 4 vCPUs (AMD EPYC).", "The learned potential PET-OMat, screening and relaxations of candidate slabs, 5 runs (at most 128 atoms): from 2.7 min (1 face) to 10 min (12 faces) on 16 vCPUs (AMD EPYC), summing to 24 min.", "r²SCAN relaxation in a fixed cell, 2 runs (9 k-points, cell with vacuum, 8 steps): 30 s (39 atoms) and 47 s (65 atoms) on 16 vCPUs (AMD EPYC).", "r²SCAN single point, 9 runs: from 10 s (26 atoms, 40 k-points) to 2.4 min (130 atoms, 6 k-points, cell with vacuum) on 16 vCPUs (AMD EPYC), summing to 6.6 min.", "r²SCAN single point, 5 runs: from 13 s (13 atoms, 80 k-points) to 25 s (39 atoms, 6 k-points, cell with vacuum) on 4 vCPUs, summing to 84 s.", "r²SCAN single point with band energies (65 atoms, 12 k-points, bands at 29 k-points, cell with vacuum): 63 s on 16 vCPUs (AMD EPYC).", "r²SCAN single point with band energies, 2 runs (13 atoms, bands at 1 k-point): 9 s (36 k-points) and 11 s (45 k-points) on 4 vCPUs (Intel Xeon).", "HSE06 single point with band energies (13 atoms, 45 k-points, bands at 3 k-points): 20 s on 16 vCPUs (AMD EPYC).", "HSE06 single point (39 atoms, 6 k-points, cell with vacuum): 50 s on 16 vCPUs (AMD EPYC).", "r²SCAN single point, 2 runs (65 atoms, cell with vacuum): 3.7 min (12 k-points) and 16 min (72 k-points) on 16 vCPUs.", "Together these used 14 vCPU-hours.", "These runs were for 6 cuts of its faces together."]}}